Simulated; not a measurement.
{"fragment": "SiH3N(C(CH3)(NCH(CH3)2))(CH(CH3)2)", "formula": "SiC8H20N2", "face": "NiSi(010)", "about": "Part of a network of reactions for the thermal atomic layer deposition of NiSi on itself. The slab was cut from the crystal at rev-vdW-DF2's lattice (a = 5.156, b = 3.364, c = 5.600 Å), and is 6.7 Å thick, with its lowest 40% of atoms held and Ni and Si outermost. In rev-vdW-DF2 its surface energy is 16% above that of the lowest face that was tried, (111), at chemical potentials midway between those of the film's equilibria with its two neighbouring solids. In rev-vdW-DF2's tests of this slab with Cl, CO and an adatom, a finer k-mesh than the energies' moved an energy of adsorption by up to 0.01 eV (0.9%), a wider cell (where the site was the same) by 0.05 eV (3.9%), and more held layers by 0.03 eV (2.3%), where the percentages are of those energies' mean size. Large adsorbates in the wide cell also shift the top atoms sideways, by up to 0.5 Å, which those tests don't cover. ", "method": "Plane-wave PAW DFT. rev-vdW-DF2 made the structures and vibrations, from starts that learned potentials proposed, and r²SCAN+rVV10, optB88-vdW and RPBE are single points on those structures. optB88-vdW is close kin to rev-vdW-DF2, so their agreement shows little, and RPBE has no dispersion, so it binds large fragments too weakly. A star marks what is adsorbed. Each fragment is alone in its cell on a clean face, where a film that grows is crowded and rough. Energies are electronic, with no zero-point energy unless they say so. The slab is Ni60Si60, with its lowest 48 atoms held, in a cell of 1.73 nm² by 25 Å, with a dipole correction. Its k-mesh is 2×2 shifted for structures and 3×3 shifted for energies, which are extrapolated from a Gaussian smearing of 0.2 eV. Each energy had a search for lower electronic states. rev-vdW-DF2's also tested for a magnet, and the other methods have spin only where it found one. Free molecules and solids were relaxed in rev-vdW-DF2 too, in cells and meshes of their own, and each method has one cutoff for them and the slab. Atoms count as bonded within 1.22 times the sum of their covalent radii plus 0.1 Å, and hollows of different stacking aren't told apart. Wavenumbers are with the slab held still, so by the reduced mass the stretch of a bond to one of its atoms is too low, by up to about half where that atom is much the lighter.", "search": "The learned potential PET-MAD relaxed 112 starts, which were made by bringing the free molecule down onto the face, and as that could put its centre on the slab, 72 more that were docked. It then tried 96 changes to the lowest. Another learned potential relaxed 144 more starts. DFT relaxed 4 of the proposed structures.", "known_errors": ["Against 9 binding energies of H, O and small molecules on Ru, Rh and Ir, derived from measurements, the mean absolute error was 0.33 eV (29% of the mean size) in rev-vdW-DF2, 0.49 (43%) in r²SCAN+rVV10, 0.33 (29%) in optB88-vdW and 0.29 (25%) in RPBE. In rev-vdW-DF2, all of them were too strong. RPBE's error is mostly that of NH₃ and two alkanes, which it binds too weakly or not at all. In rev-vdW-DF2, 7 differences between them of over 0.2 eV (0.61 on average) were 25% off, and 100% had the right sign. So rev-vdW-DF2 missed our pass mark (0.2 eV and 25%, with differences under 50% off and 85% right in sign). Trends between faces are barely tested. No measured case had a halogen, a precursor or a large ligand, or was on Mo or a compound.", "A random 75 early fragments were searched again, about three times as hard and from another seed. In rev-vdW-DF2 that found a state over 0.1 eV lower (3% of a mean formation energy) in 6 of them, by at most 0.8 eV. The larger ones among them had had about 50 to 65 starts on PET-MAD, where later ones have 112."], "adsorption_energy_eV": {"reaction": "SiH3N(C(CH3)(NCH(CH3)2))(CH(CH3)2)(g) → SiH3N(C(CH3)(NCH(CH3)2))(CH(CH3)2)*", "rev-vdW-DF2": -2.29, "r²SCAN+rVV10": -2.7, "optB88-vdW": -2.22, "signs": "agree"}, "formation_energy_eV": {"reaction": "8 CH4(g) + 2 NH3(g) + SiH4(g) → SiH3N(C(CH3)(NCH(CH3)2))(CH(CH3)2)* + 11 H2(g)", "rev-vdW-DF2": 4.18, "r²SCAN+rVV10": 4.69, "optB88-vdW": 4.14, "RPBE": 8.03, "range": "3.89 eV, 74% of their mean size (0.55 eV without RPBE)", "signs": "agree"}, "desorption": {"about": "Whole, by detailed balance with an ideal gas, assuming that every collision sticks with no barrier, on 15 sites a nm². It may react sooner. The adsorbate's atoms vibrate harmonically on a rigid slab, with imaginary modes and those under 50 cm⁻¹ raised to that, which understates the entropy of what is loosely bound.", "°C": [200, 300, 400], "rev-vdW-DF2_zero_point_change_on_adsorbing_eV": -0.02, "free_energy_of_adsorption_at_10_Pa_eV": {"rev-vdW-DF2": [-0.67, -0.32, 0.02], "r²SCAN+rVV10": [-1.08, -0.73, -0.39], "optB88-vdW": [-0.6, -0.25, 0.09]}, "log10_rate_constant_per_s": {"rev-vdW-DF2": [-3.4, 0.9, 3.8], "r²SCAN+rVV10": [-7.7, -2.7, 0.8], "optB88-vdW": [-2.6, 1.5, 4.4], "range": [5.1, 4.2, 3.6]}, "unbound_at_this_structure_or_too_weakly_bound_for_a_rate_in": ["RPBE"]}, "in_rev-vdW-DF2": {"bonded": "C to 1 Si; N to 1 Si; Si to 2 Ni; H to 1 Ni (×2)", "bonds_to_the_slab_Å": {"C5–Si(s)": [2.08], "N6–Si(s)": [1.75], "Si18–Ni(s)": [2.27, 2.39], "H20–Ni(s)": [1.57], "H21–Ni(s)": [1.61]}, "own_bonds_Å": {"C1–C5": 1.54, "C5–N6": 1.49, "N6–C7": 1.49, "C7–C9": 1.53, "C7–C13": 1.53, "C5–N17": 1.47, "N17–Si18": 1.75, "Si18–H19": 1.49, "Si18–H20": 1.77, "Si18–H21": 1.66, "N17–C22": 1.49, "C22–C24": 1.53, "C22–C28": 1.53}, "bader_charge_e": -1.13, "bader_charges_e": {"C1": 0.0, "C5": 0.15, "N6": -1.36, "C7": 0.33, "C9": 0.03, "C13": 0.02, "N17": -1.38, "Si18": 2.3, "C22": 0.35, "C24": 0.01, "C28": 0.02}, "work_function_eV": {"clean": 5.02, "with_it": 4.26}, "d_band_centre_of_the_bonded_atoms_when_clean_eV": -1.77, "largest_move_of_a_slab_atom_Å": 0.41, "wavenumbers_cm-1": "51 65 72 86 96 116 166 178 193 206 218 233 250 259 271 289 303 322 334 356 381 388 400 417 438 458 498 524 533 638 662 706 784 833 853 857 889 892 898 911 918 918 953 984 1031 1048 1094 1105 1108 1121 1133 1154 1167 1278 1297 1300 1330 1336 1348 1353 1359 1366 1370 1413 1418 1426 1430 1433 1437 1445 1451 1457 1462 1527 1629 2169 2830 2910 2923 2925 2944 2952 2976 2981 2984 2993 3003 3008 3016 3023 3029 3031 3033", "poses_and_their_eV_above_it_on_the_structures_mesh": [["C to 1 Si; N to 1 Si; Si to 2 Ni; H to 1 Ni (×2)", 0.0], ["C to 1 Si; N to 1 Si; Si to 2 Ni and 1 Si; H to 1 Ni (×2)", 0.18]], "structure_Å": "C1 0.00 0.00 2.42; H2 -0.23 0.46 3.39; H3 -0.21 -1.08 2.49; H4 -0.70 0.43 1.69; C5 1.43 0.28 1.93; N6 1.64 1.73 1.68; C7 1.85 2.73 2.77; H8 1.59 3.69 2.27; C9 0.91 2.61 3.97; H10 -0.14 2.62 3.66; H11 1.11 1.71 4.56; H12 1.07 3.48 4.62; C13 3.31 2.87 3.22; H14 3.67 1.97 3.73; H15 3.97 3.06 2.36; H16 3.40 3.73 3.90; N17 2.48 -0.27 2.80; Si18 4.00 -0.63 2.01; H19 4.99 -1.01 3.06; H20 3.77 -2.30 1.47; H21 4.54 0.89 1.65; C22 2.11 -1.00 4.04; H23 1.12 -0.64 4.34; C24 2.00 -2.52 3.83; H25 1.35 -2.77 2.98; H26 2.99 -2.97 3.63; H27 1.59 -3.01 4.73; C28 3.05 -0.68 5.20; H29 3.11 0.41 5.37; H30 2.67 -1.14 6.13; H31 4.07 -1.06 5.03; Si(s) 1.46 -0.74 0.12; Si(s) 1.41 2.39 0.08; Ni(s) 3.67 -1.68 0.03; Ni(s) 4.93 0.53 0.14"}, "run_times": ["a search for a fragment's poses with the learned potential PET-MAD (151 atoms): 2,331 s on 16 vCPUs (AMD EPYC).", "relaxations with a learned potential, and not DFT (151 atoms): 52 s on one shared H100.", "rev-vdW-DF2 relaxation of a slab, 5 runs (120 to 151 atoms): 128 to 949 s each on 16 vCPUs (AMD EPYC, Intel Xeon).", "rev-vdW-DF2 single point on a slab, with a search for lower electronic states, 3 runs (120 to 151 atoms): 95 to 746 s each on 16 vCPUs (Intel Xeon).", "r²SCAN+rVV10 single point on a slab, with a search for lower electronic states, 2 runs (120 to 151 atoms): 472 to 695 s each on 16 vCPUs (Intel Xeon).", "optB88-vdW single point on a slab, with a search for lower electronic states, 2 runs (120 to 151 atoms): 124 to 203 s each on 16 vCPUs (AMD EPYC, Intel Xeon).", "RPBE single point on a slab, with a search for lower electronic states, 2 runs (120 to 151 atoms): 71 to 119 s each on 16 vCPUs (AMD EPYC, Intel Xeon).", "rev-vdW-DF2 force constants of an adsorbate by finite differences in the DFT code, 6 runs (151 atoms): 890 to 5,194 s each on 16 vCPUs (AMD EPYC, Intel Xeon)."]}